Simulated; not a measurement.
{"material": "amorphous Si₇₄Zr₁₆B₁₀ oxide", "nominal_atomic_percent": {"B": 3.39, "O": 66.1, "Si": 25.08, "Zr": 5.42}, "how_its_cells_were_made": "The learned potential PET-MAD-S 1.6 cooled 6 melts of about 99 atoms (starting temperature 4300 to 4500 K) at 120 K/ps, with its pressure corrected to DFT's, to 45% of their starting temperature, and then to 300 K in a few ps. VASP, in r²SCAN+rVV10 without spin, then relaxed each glass's atoms and volume at 0 K. Springs kept the hot anions from pairing. So fast a quench leaves more disorder than a real glass has, and the composition may really crystallise or unmix.", "cell": "Number 3 of 6. One cell's values scatter about the glass's.", "atoms_in_the_cell": {"B": 4, "O": 66, "Si": 25, "Zr": 5}, "structure": {"method": "A learned potential's quench, last relaxed in r²SCAN+rVV10 by our DFT code.", "cubic_cell_side_angstrom": 11.169, "positions_angstrom": {"B": [[4.1, 8.9, 5.3], [4.34, 9.83, 10.63], [7.69, 4.32, 10.23], [3.68, 9.38, 1.57]], "O": [[3.17, 5.82, 3.08], [3.23, 3.14, 4.51], [1.71, 2.61, 10.73], [7.94, 9.14, 0.93], [10.79, 6.14, 8.74], [7.58, 9.37, 4.51], [7.55, 5.92, 1.37], [8.2, 2.52, 4.92], [9.93, 5.02, 2.15], [3.41, 9.97, 4.85], [8.65, 7.3, 3.32], [7.71, 2.97, 10.07], [4.74, 1.22, 3.72], [5.64, 6.82, 3.52], [0.89, 0.64, 1.24], [9.74, 2.73, 0.58], [10.14, 10.6, 2.6], [5.55, 9.95, 0.12], [7.28, 0.11, 2.77], [1.11, 6.89, 4.88], [5.47, 8.92, 5.21], [5.11, 4.01, 7.94], [1.21, 9.17, 5.9], [3.83, 10.6, 2.15], [6.32, 6.3, 6.39], [5.13, 1.38, 8.65], [7.94, 4.93, 3.82], [8.89, 4.97, 10.32], [1.73, 7.17, 7.62], [3.1, 0.27, 7.38], [0.74, 3.28, 1.91], [6.49, 4.95, 10.42], [0.92, 4.19, 4.65], [0.74, 6.79, 1.71], [1.36, 10.04, 3.26], [3.83, 8.25, 2.31], [3.05, 1.96, 1.79], [1.45, 0.52, 5.37], [5.82, 3.57, 4.29], [5.5, 1.38, 1.25], [0.61, 0.75, 7.95], [6.43, 7.54, 10.74], [11.13, 3.15, 8.81], [8.35, 6.87, 8.79], [9.65, 1.16, 9.57], [2.88, 5.06, 6.25], [3.33, 9.34, 0.23], [10.04, 7.28, 10.98], [4.85, 7.07, 8.51], [4.93, 2.02, 6.19], [0.18, 4.67, 11.02], [0.42, 9.23, 0.86], [7.19, 2.5, 7.36], [7.48, 2.73, 2.38], [4.16, 10.16, 9.34], [7.27, 9.46, 9.4], [5.56, 10.37, 7.13], [4.91, 6.07, 1.12], [7.46, 8.66, 6.7], [7.6, 0.21, 6.02], [1.91, 2.66, 6.74], [1.37, 7.37, 10.29], [3.48, 7.77, 5.83], [1.9, 4.97, 9.17], [9.62, 1.77, 6.99], [7.95, 0.91, 0.42]], "Si": [[6.31, 6.12, 0.35], [8.14, 1.7, 6.33], [1.79, 1.05, 6.87], [1.8, 10.22, 4.8], [6.74, 9.97, 5.97], [0.38, 7.66, 0.4], [1.82, 7.67, 6.08], [4.37, 6.73, 2.52], [8.56, 5.84, 2.6], [1.6, 2.09, 1.12], [7.05, 1.29, 1.72], [4.67, 2.49, 4.68], [4.26, 0.97, 2.2], [8.79, 1.94, 10.69], [10.62, 3.95, 1.11], [7.37, 3.4, 3.86], [5.59, 2.53, 7.6], [1.19, 6.45, 8.96], [0.43, 10.42, 1.96], [2.17, 3.78, 5.57], [10.53, 1.71, 8.32], [6.89, 9.14, 10.91], [9.53, 6.35, 9.73], [0.99, 3.8, 9.88], [4.52, 11.14, 8.1]], "Zr": [[4.55, 5.73, 7.16], [1.25, 5.7, 3.35], [6.99, 7.37, 4.83], [6.72, 7.82, 8.36], [8.43, 9.69, 2.74]]}}, "density": {"method": "The volume that VASP's r²SCAN+rVV10 gave after the learned potential's quench.", "known_error": "It was 4% from the measured density (root mean square) in 45 oxide glasses and dense films.", "g_per_cm3": 2.69}, "thermal_conductivity": {"method": "Calculated by the harmonic theory of Allen and Feldman, in r²SCAN+rVV10 without spin, by our plane-wave PAW DFT code. That relaxed the cell's atoms again at its volume, to 0.003 eV/Å, and found its force constants by perturbation theory, at 500 eV and Γ. They were interpolated to 4×4×4 wavevectors, with the long-ranged forces of the Born charges. A mode's diffusivity sums its couplings to the others by the heat flux, and we gave that sum's delta function a Gaussian's standard deviation of 1.5 meV, which is four spacings of the lower half of the modes. The modes have Bose–Einstein statistics, and the structure is frozen at every temperature. Anharmonicity, the long free paths of sound waves, any electrons' heat and a film's interfaces are left out.", "known_error": "It usually reads low, and it failed its check on films. For about 55 bulk oxide glasses at room temperature, it gave a median 0.8 of the measured value, and 0.65 to 1.1 for eight in ten. About a quarter of those were measured as diffusivities, which we multiplied by our own heat capacities. For 19 oxide and nitride films the median was 0.8 too, but that range was 0.5 to 1.6, and it predicted the changes between one laboratory's films no better than assuming none. In–Zn and In–Ga–Zn oxides read 0.45 to 0.75, and no oxide of Hf or Zr could be checked. Other temperatures are nearly unchecked, and the cold values can be much lower still, as Si₃N₄'s was at 100 K.", "at_300_k_w_per_m_k": 0.759, "along_x_y_and_z_at_300_k_w_per_m_k": [0.714, 0.76, 0.803], "by_temperature_w_per_m_k": {"100 K": 0.388, "150 K": 0.531, "200 K": 0.63, "250 K": 0.703, "300 K": 0.759, "400 K": 0.837, "500 K": 0.887, "600 K": 0.92}}, "dielectric_response": {"method": "Perturbation theory in r²SCAN+rVV10 by our DFT code, on a shifted 2×2×2 mesh, with the ions' part from the harmonic modes at Γ. One soft mode can dominate that part in a cell.", "known_error": "These weren't themselves checked against measurements. In 356 oxide cells both constants were a median 2% above those of a method in VASP, whose static constant erred by about 25% against measured oxides. That one was 1.6 to 1.8 times too high for five of nine films with much La or Zr, and only 0.4 to 0.6 of the four highest measured constants, those of Nb₂O₅, SrTa₂O₆, LaLuO₃ and a bismuth borate.", "electronic_dielectric_constant": 2.47, "static_dielectric_constant": 5.36, "mean_born_charges_e": {"B": 2.21, "O": -1.73, "Si": 3.36, "Zr": 4.29}}, "run_times": ["r²SCAN+rVV10 relaxation, perturbation theory with a field and Allen–Feldman sums in our DFT code (100 atoms): 451 s on 16 vCPUs (AMD EPYC)."]}